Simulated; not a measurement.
{"formula": "Cs2HgCdCl6", "space_group": "Fm-3m", "property": "orbital make-up of the electronic states", "method": {"name": "r²SCAN+rVV10, with Löwdin's projections of the states", "program": "our DFT code", "known_error": "In our tests on 61 crystals, our DFT code and VASP agreed within 0.05 eV on a centre and 1 point on a share nine times in ten, but another choice of orbitals often changes a share by 10 to 60% of itself, and typically moves a centre by 0.1 eV, or by 0.3 for an early metal's d and 0.7 for a metal's p."}, "notes": ["Our DFT code projects the states on free atoms' orbitals, made orthogonal by Löwdin's method, and our own script averages over energy, so counts and shares are approximate.", "A shell's centre is the mean energy of the middle 80% of its filled states, over all its element's atoms, and its marks are the means around their 10% and 90% points. Its count includes its share of the bonds, so a formally empty shell has one too.", "In our tests against measurement (in arXiv:1505.05245 and arXiv:2007.11150), r²SCAN put the d states of Zn and Cd 1.6 to 3.2 eV too high.", "Energies are from the valence-band top, and states are counted down to −17 eV. A shell may have gaps between its marks, so its centre is a mean and needn't be a level. Weight in a distant band can pull a mark far out, and the centre too.", "The shares of the highest filled and the lowest empty state are means over any states that are degenerate with them. Those within 0.3 eV can differ, since a flatter band nearby can outweigh that state.", "The empty d shell of Cs isn't projected on, so the other atoms' shares take in part of that weight.", "These states are calculated without spin–orbit coupling, which would split Cs 5p and Hg 5d."], "caution": "Some of these results are doubtful; see the notes after them.", "values": {"filled_shells": {"Cs 5p": {"electrons_per_atom": 6.0, "centre_eV": -6.35, "lower_mark_eV": -6.4, "upper_mark_eV": -6.2}, "Hg 5d": {"electrons_per_atom": 10.0, "centre_eV": -5.5, "lower_mark_eV": -6.0, "upper_mark_eV": -3.7}, "Cd 4d": {"electrons_per_atom": 10.0, "centre_eV": -7.16, "lower_mark_eV": -7.4, "upper_mark_eV": -6.5}, "Cl 3p": {"electrons_per_atom": 5.7, "centre_eV": -1.63, "lower_mark_eV": -4.1, "upper_mark_eV": -0.8}}, "shares_within_0.3_eV_of_the_valence_band_top_percent": {"Cl 3p": 83, "Hg 5d": 12, "Cd 4d": 4, "the rest": 1}, "shares_within_0.3_eV_of_the_conduction_band_bottom_percent": {"Cl 3p": 8, "the rest": 92}, "shares_of_the_highest_filled_state_percent": {"Cl 3p": 83, "Hg 5d": 12, "Cd 4d": 5}, "shares_of_the_lowest_empty_state_percent": {"Cl 3p": 2, "the rest": 98}}, "structure": {"cell": {"a": 10.502}, "sites": [["Cs", "8c", 0.25, 0.25, 0.25], ["Hg", "4a", 0, 0, 0], ["Cd", "4b", 0.5, 0.5, 0.5], ["Cl", "24e", 0.2521, 0, 0]], "relaxed_in": "r²SCAN+rVV10", "starting_structure": "a calculated one from the Alexandria database"}, "ground_state": {"method": "r²SCAN+rVV10", "program": "our DFT code", "energy_above_hull_meV_per_atom": 7, "magnetic_order": "none"}, "notes_on_the_results": {"notes": ["The highest energy at which Cs 5p holds most of the states is −6.24 eV, and the next band begins 0.10 eV above that.", "The rest of the states lies in shells that aren't named, such as most elements' outer s, or in no orbital, as between the atoms. At the conduction-band bottom it is so large that the named shells are a poor description. Most metals' empty p shells aren't projected on, so their neighbours' counts and shares take in part of that weight.", "The remaining notes are on the crystal's structure and ground state.", "The crystal's relaxation began in space group I4/mmm with 10 atoms in the primitive cell, and ended within 0.03 Å of the higher symmetry of space group Fm-3m.", "At its size, the gap in r²SCAN+rVV10 is typically 20 to 40% too narrow, by our tests, and can be under half the real one."]}, "run_times": {"this_property": ["Our DFT code, r²SCAN+rVV10 single point with density of states (10 atoms, 5×5×5 k-mesh, 11×11×11 k-mesh for the density of states): 29 s on 16 vCPUs (Intel Xeon)."]}}